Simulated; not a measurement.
{"formula": "SrBiPuO6", "space_group": "P-31c", "property": "Bader charges", "method": {"name": "r²SCAN+U (U = 1 eV on Pu), with Bader's analysis of the density", "program": "our DFT code", "known_error": "In our tests on over 100 crystals, our DFT code's and VASP's mean charges of an element differed by 0.01 e in the median, and by about 0.3 e at most, in perchlorates, where our DFT code's match a calculation with all the electrons."}, "notes": ["A Bader charge is not an oxidation state: in a salt it's usually smaller, and in an alloy it also counts how the atoms share the space.", "Our own script averages the atoms' charges, and gives any maximum of the density on a bond between two like atoms of a non-metal or metalloid to those atoms.", "The values leave out spin–orbit coupling.", "The remaining notes are on the crystal's structure and ground state.", "With spin–orbit coupling a gap in r²SCAN+U is usually too narrow, so it needn't be nearer the real one than the gap without.", "r²SCAN+U can choose the wrong magnetic order, or give one to a crystal that really has none."], "caution": "The crystal's structure or ground state is in some doubt; see the notes after the results.", "values": {"mean_charges_e": {"Sr": 1.7, "Bi": 2.0, "Pu": 2.72, "O": -1.07}, "mean_basin_volumes_Å3": {"Sr": 18.3, "Bi": 18.8, "Pu": 13.2, "O": 16.4}}, "structure": {"cell": {"a": 5.867, "c": 9.987}, "sites": [["Sr", "2b", 0, 0, 0], ["Bi", "2c", "1/3", "2/3", 0.25], ["Pu", "2d", "2/3", "1/3", 0.25], ["O", "12i", 0.0419, 0.3844, 0.64]], "relaxed_in": "r²SCAN+U (U = 1 eV on Pu)", "starting_structure": "a calculated one from the Alexandria database"}, "ground_state": {"method": "r²SCAN+U", "program": "our DFT code", "energy_above_hull_meV_per_atom": 130, "magnetic_order": "antiferromagnetic"}, "notes_on_the_results": {"notes": ["The remaining notes are on the crystal's structure and ground state.", "The ground state's moments on plutonium are the spins alone, without the orbital moments that spin–orbit coupling brings. The real moments on plutonium, and their order, may be quite different, or they may vanish.", "The ground state's band edges weren't searched for again with spin–orbit coupling, so its gap with that may be too wide."]}, "run_times": {"this_property": ["Our DFT code, r²SCAN+U single point with Bader charges (36 atoms, 96 k-points, spin-polarised): 4.1 min on 16 vCPUs (Intel Xeon)."]}}